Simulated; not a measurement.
{"formula": "MgAs2", "space_group": "I4_122", "property": "orbital make-up of the electronic states", "method": {"name": "r²SCAN, with Löwdin's projections of the states", "program": "our DFT code", "known_error": "In our tests on 61 crystals, our DFT code and VASP agreed within 0.05 eV on a centre and 1 point on a share nine times in ten, but another choice of orbitals often changes a share by 10 to 60% of itself, and typically moves a centre by 0.1 eV, or by 0.3 for an early metal's d and 0.7 for a metal's p."}, "notes": ["Our DFT code projects the states on free atoms' orbitals, made orthogonal by Löwdin's method, and our own script averages over energy, so counts and shares are approximate.", "A shell's centre is the mean energy of the middle 80% of its filled states, over all its element's atoms, and its marks are the means around their 10% and 90% points. Its count includes its share of the bonds, so a formally empty shell has one too.", "Energies are from the valence-band top, and states are counted down to −17 eV. A shell may have gaps between its marks, so its centre is a mean and needn't be a level. Weight in a distant band can pull a mark far out, and the centre too.", "The shares of the highest filled and the lowest empty state are means over any states that are degenerate with them. Those within 0.3 eV can differ, since a flatter band nearby can outweigh that state.", "The rest of the states lies in shells that aren't named, such as most elements' outer s, or in no orbital, as between the atoms. Most metals' empty p shells aren't projected on, so their neighbours' counts and shares take in part of that weight.", "The remaining notes are on the crystal's structure and ground state.", "The gap in r²SCAN is typically 20 to 30% too narrow, by our tests."], "caution": "The crystal's structure or ground state is in some doubt; see the notes after the results.", "structure": {"cell": {"a": 7.945, "c": 4.602}, "sites": [["Mg", "4a", 0, 0, 0], ["As", "8f", 0.4432, 0.25, 0.125]], "relaxed_in": "r²SCAN", "starting_structure": "a calculated one from the Alexandria database"}, "values": {"filled_shells": {"As 4s": {"electrons_per_atom": 1.7, "centre_eV": -10.28, "lower_mark_eV": -12.9, "upper_mark_eV": -5.5}, "As 4p": {"electrons_per_atom": 3.8, "centre_eV": -2.44, "lower_mark_eV": -6.5, "upper_mark_eV": -0.7}}, "shares_within_0.3_eV_of_the_valence_band_top_percent": {"As 4p": 93, "As 4s": 1, "the rest": 6}, "shares_within_0.3_eV_of_the_conduction_band_bottom_percent": {"As 4p": 66, "As 4s": 19, "the rest": 14}, "shares_of_the_highest_filled_state_percent": {"As 4p": 97, "the rest": 3}, "shares_of_the_lowest_empty_state_percent": {"As 4p": 64, "As 4s": 21, "the rest": 15}}, "ground_state": {"method": "r²SCAN", "program": "our DFT code", "energy_above_hull_meV_per_atom": 46, "magnetic_order": "none"}, "notes_on_the_results": {"notes": ["The remaining notes are on the crystal's structure and ground state.", "Only estimates put some other structures of this formula higher, so one may still be lower. They rest on stored DFT results in our DFT code's r²SCAN+rVV10, shifted by a fit to the scale of our DFT code's r²SCAN. Only the shift depends on structures that a learned potential relaxed."]}, "run_times": {"this_property": ["Our DFT code, r²SCAN single point with density of states (6 atoms, 7×7×7 k-mesh, 14×14×14 k-mesh for the density of states): 12 s on 16 vCPUs (AMD EPYC)."]}}